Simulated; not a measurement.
{"formula": "Tl2MgU2Se6", "space_group": "C2/m", "property": "magnetic ground state among collinear orders", "method": {"name": "r²SCAN+rVV10", "program": "dft", "known_error": "On compounds of Ce, Yb and the actinides in our tests, it told rightly whether a magnet has a net moment or is an antiferromagnet in 29 of 41, and gave moments to 30 of 43 that have no magnetic order. Its competing phases and elements may have used any of our builds. Put on one zero, their energies agreed within 0.13 meV per atom in nine of ten, but about one magnetic run in fifty ended in another state."}, "notes": ["The moments are spins alone, and a site's is that within a sphere whose radius is about 0.4 of its atom's shortest bond.", "A label such as Se1 counts that element's sites, in the structure's order.", "The values with spin–orbit coupling rest on a further run, with no atom moved and the spins started along c. All the others leave it out. A small change in an actinide's spin doesn't show that the coupling matters little.", "A partly filled 5f shell has several states in r²SCAN, and a calculation can end in one that is up to 0.1 eV per atom above the lowest, with another gap and another ranking of the magnetic orders.", "The moments on uranium are the spins alone, without the orbital moment, which opposes the spin and is usually as large or larger. The real moments on uranium, and their order, may be quite different, or they may vanish.", "r²SCAN puts the filled 5f levels of uranium too high and the empty ones too low, which can close a gap.", "r²SCAN+rVV10 can give a metal moments that are too large, or that the real one lacks, and can choose the wrong order."], "caution": "Some of these results are doubtful; see the notes after them.", "structure": {"cell": {"a": 7.064, "b": 12.205, "c": 8.065, "beta": 106.87}, "sites": [["Tl", "4g", 0, 0.166, 0], ["Mg", "2c", 0, 0, 0.5], ["U", "4h", 0, 0.3336, 0.5], ["Se", "4i", 0.2611, 0, 0.3016], ["Se", "8j", 0.2341, 0.1666, 0.704]], "relaxed_in": "r²SCAN+rVV10", "starting_structure": "a calculated one from the Alexandria database"}, "values": {"magnetic_order": "antiferromagnetic", "kind_of_order_is_decided_in_this_method": false, "net_moment_μB_per_formula_unit": 0.0, "site_moments_μB": {"U": [2.03, -2.03], "Se1": [0.07, -0.07], "Se2": [0.07, -0.07]}, "with_spin_orbit": {"sizes_of_spin_moments_μB": {"U": 1.88}}, "without_it_on_the_same_k_points": {"sizes_of_spin_moments_μB": {"U": 2.03}}, "list_of_orders": [{"order": "the ground state's order (spins opposed in none of the U–U pairs at 4.06 Å, none at 4.08 Å and all at 8.07 Å)", "energy_meV_per_magnetic_atom": -0.5}, {"order": "parallel spins", "energy_meV_per_magnetic_atom": 0}, {"order": "spins opposed in none of the U–U pairs at 4.06 Å, half at 4.08 Å and none at 8.07 Å", "energy_meV_per_magnetic_atom": 12.2}, {"order": "spins opposed in none of the U–U pairs at 4.06 Å, half at 4.08 Å and all at 8.07 Å", "energy_meV_per_magnetic_atom": 12.7}, {"order": "spins opposed in all of the U–U pairs at 4.06 Å, none at 4.08 Å and all at 8.07 Å", "energy_meV_per_magnetic_atom": 18.8}]}, "ground_state": {"method": "r²SCAN+rVV10", "program": "dft", "energy_above_hull_meV_per_atom": 37}, "notes_on_the_results": {"notes": ["By their coarse meshes of k-points, the list's energies can be several meV off.", "The magnetic order is undecided, since the lowest states are too close to rank with confidence. One of them has a net moment of 4.0 μB per formula unit, and the values are for another. Spins are parallel out to 7.06 Å, and opposed in all of the U–U pairs at 8.07 Å and in none at 8.15 Å. The spins form alternating (001) layers, 7.7 Å apart.", "This is the lowest state found from 14 collinear starts. The list's distances and energies, per U, are from rougher runs with fewer k-points, on the structure relaxed from parallel spins. With the full k-points, and relaxed only where that promised a gain, this state lies 0.5 meV per U below parallel spins. Relaxing this order promised next to no gain, so its structure is the one to which the parallel start relaxed. The list leaves out further states, from +16.5 up."]}}